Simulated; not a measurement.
{"formula": "PbVO2(SeO3)F", "space_group": "Pbca", "property": "relaxed structure and ground state", "method": {"name": "LDA", "program": "dft", "in_general": "The crystal is relaxed with density functional theory in a plane-wave PAW code, using LDA, the local density approximation, with spin. DFT starts from a learned potential's guess (PET-MAD or PET-OMat) where that lies near the starting structure, and from the starting structure too where the guess goes far. A few collinear magnetic orders are tried wherever a moment survives, and the relaxation keeps the starting symmetry unless such an order lowers it. All this is at 0 K, for perfectly ordered crystals, without zero-point energy, spin–orbit coupling, a Hubbard U or long-range dispersion forces.", "caveats": ["Spin–orbit coupling, which is left out, may narrow this gap. In our tests on 186 insulators with lead, pooled over methods from PBE and r²SCAN to hybrids and G₀W₀, it took 0.3 eV off the gap in the median, and up to 1.4.", "Its PAW files were made for PBE, and in tests two programs' LDA formation energies typically differed by 0.01 eV per atom, and by 0.02 in oxides."]}, "structure": {"cell": {"a": 8.004, "b": 12.633, "c": 9.618}, "sites": [["Pb", "8c", 0.1434, 0.1779, 0.2379], ["V", "8c", 0.0819, 0.597, 0.9487], ["Se", "8c", 0.1683, 0.5899, 0.5545], ["O", "8c", 0.0444, 0.0199, 0.374], ["O", "8c", 0.1287, 0.6088, 0.3859], ["O", "8c", 0.1387, 0.1533, 0.5692], ["O", "8c", 0.1761, 0.6673, 0.8315], ["O", "8c", 0.2301, 0.0432, 0.0558], ["F", "8c", 0.0986, 0.7075, 0.0953]], "relaxed_in": "LDA", "starting_structure": "a measured one from the Crystallography Open Database", "before_relaxation": {"space_group": "Pbca", "cell": {"a": 8.147, "b": 13.026, "c": 9.812}, "sites": [["Pb", "8c", 0.142, 0.1733, 0.2343], ["V", "8c", 0.0827, 0.5972, 0.9502], ["Se", "8c", 0.1724, 0.5891, 0.55], ["O", "8c", 0.0449, 0.0155, 0.3717], ["O", "8c", 0.1336, 0.6076, 0.3845], ["O", "8c", 0.1411, 0.152, 0.5681], ["O", "8c", 0.1766, 0.6664, 0.8364], ["O", "8c", 0.2279, 0.04, 0.054], ["F", "8c", 0.0977, 0.7014, 0.0997]]}}, "values": {"volume_Å3_per_atom": 13.51, "density_g_per_cm3": 5.96, "formation_energy_eV_per_atom": -1.96, "band_gap_eV": 2.52, "least_direct_gap_eV": 2.54, "magnetic_order": "none"}, "measured": ["Measured at an unlisted temperature: a = 8.147 Å, b = 13.026 Å and c = 9.812 Å (Cao et al., Inorganic Chemistry, 2014; COD 4340647). The relaxed volume is 6.6% smaller. In the measured cell, the relaxed fractional coordinates put every atom within 0.10 Å of its measured place."], "notes_on_the_results": {"notes": ["Relaxed PbVO₂(SeO₃)F: space group Pbca, 72 atoms in the primitive cell, 13.51 Å³ per atom, 5.96 g/cm³", "Neighbours: Pb has 6 O at 2.47 to 2.68 Å and 2 F at 2.51 and 2.54 Å [2 more O at 3.20 to 3.29 Å]. V has 5 O (2 at 1.62 to 1.67, 2 at 1.91 to 1.95 and 1 at 2.21 Å, the nearest two 106° apart) and 1 F at 1.99 Å [VO₅F octahedron, uneven bonds, angles 78 to 106°]. Se has 3 O (1 at 1.67 and 2 at 1.75 Å) [SeO₃ trigonal pyramid]. O1 has 2 V at 1.67 and 2.21 Å (98° apart) and 1 Pb at 2.51 Å. O2 has 1 Se at 1.67 Å and 2 Pb at 2.47 and 2.63 Å. O3 and O5 have 1 Se at 1.75 Å, 1 V at 1.91 to 1.95 Å (Se–O–V 123 to 130°) and 1 Pb at 2.54 to 2.68 Å. O4 has 1 V at 1.62 Å and 1 Pb at 2.59 Å (V–O–Pb 156°). F has 1 V at 1.99 Å and 2 Pb at 2.51 and 2.54 Å. The shortest V–V distance is 2.95 Å and Pb–V 3.66 Å.", "Formation energy: −1.960 eV per atom, from fcc Pb (space group Fm-3m), bcc V (space group Im-3m), trigonal Se (space group P3_121), O₂ molecules and F₂ molecules.", "Magnetism: no moments survive from a start with parallel spins.", "Band gap (LDA): 2.52 eV, indirect, from Γ to the zone-boundary point k = (0, 0, 0.5). The least direct gap is 2.54 eV, at Γ. Spin–orbit coupling, which is left out, may narrow this gap. In our tests on 186 insulators with lead, pooled over methods from PBE and r²SCAN to hybrids and G₀W₀, it took 0.3 eV off the gap in the median, and up to 1.4. Here k is in the reciprocal axes of the conventional cell."]}, "run_times": {"this_calculation": ["The learned potential PET-OMat, first guess at the structure, which DFT may not use (72 atoms): 13 s on 4 vCPUs (Intel Xeon).", "LDA single point (72 atoms, 12 k-points, spin-polarised): 29 s on 16 vCPUs (Intel Xeon).", "LDA relaxation, 2 runs (72 atoms): 40 s (54 k-points, 2 steps) and 47 s (12 k-points, 10 steps) on 16 vCPUs (Intel Xeon).", "LDA single point with band energies, 2 runs (72 atoms, 12 k-points): 36 s (bands at 20 k-points) and 81 s (bands at 48 k-points) on 16 vCPUs (Intel Xeon).", "Together these used 63 vCPU-minutes."]}}